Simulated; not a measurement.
{"series": "exchange with a surface group, as the face changes (reaction: Si₃H₈(g) + H* → SiH₃* + Si₂H₆(g); crystal: Si; cover of the other sites: H)", "what_changes": "the face", "about": "These values are gathered from the members' own records, and the series may have further members that aren't given here. A pair of members is compared in the methods that have both. The methods disagree on it if two put it in opposite orders, each by more than any stated margin, and it's otherwise too close to tell if one is within that margin. Signs are counted likewise. A percentage is null where the mean size is within the margin. Agreement between methods doesn't show that they're right.", "quantities": [{"quantity": "the barrier from the lowest earlier minimum on the surface to the saddle, in eV", "methods_and_checks": ["Plane-wave PAW DFT on slabs in the DFT code, with no zero-point terms. A learned potential proposed the structures, r²SCAN+rVV10 converged them, and any other method is a single point on those. This sort of step hasn't been checked against measurements. Where 17 of our saddles' energies from the gas were set against experiments, mostly for small molecules on silicon and metals, r²SCAN+rVV10 was off by 0.38 eV on average (70% of their mean size), and too low in 16. On the same structures the error was 0.30 eV (55%) in rev-vdW-DF2, 0.28 eV (51%) in RPBE. RPBE has no dispersion term, so can put a state that dispersion binds, as it does a large adsorbed molecule, far too high. The methods' agreement is therefore also counted without it. A value “on a cluster” is a hybrid's on the slab, corrected to the named method on a cluster that is cut from it, and so isn't independent of that hybrid's."], "members": [{"member": "(001)-2×1 with rebonded SB steps, at a surface Si atom that is rebonded to a step", "note": "Its own record lists a doubt.", "r²SCAN+rVV10": 1.94, "CCSD(T) on a cluster": 2.05, "HSE06-D3(BJ)": 1.92, "rev-vdW-DF2": 1.77, "RPBE": 1.67, "ωB97M-V": 1.95}, {"member": "(001)-2×1 with unrebonded SB steps, at a surface Si atom at a step's edge", "r²SCAN+rVV10": 1.67, "CCSD(T) on a cluster": 1.81, "HSE06-D3(BJ)": 1.69, "rev-vdW-DF2": 1.54, "RPBE": 1.67, "ωB97M-V": 1.74}, {"member": "(001)-2×1, at a surface Si atom", "r²SCAN+rVV10": 1.87, "CCSD(T) on a cluster": 2.02, "HSE06-D3(BJ)": 1.84, "rev-vdW-DF2": 1.75, "RPBE": 1.57, "ωB97M-V": 1.9}, {"member": "(110), at a surface Si atom", "r²SCAN+rVV10": 1.78, "CCSD(T) on a cluster": 1.94, "HSE06-D3(BJ)": 1.82, "rev-vdW-DF2": 1.66, "RPBE": 1.7, "ωB97M-V": 1.86}, {"member": "(111), at a surface Si atom", "note": "Its own record lists a doubt.", "r²SCAN+rVV10": 1.82, "CCSD(T) on a cluster": 1.9, "HSE06-D3(BJ)": 1.75, "rev-vdW-DF2": 1.69, "RPBE": 1.86, "ωB97M-V": 1.78}], "agreement": {"margin": 0.03, "all methods but CCSD(T) on a cluster and RPBE": {"on_each_member's_sign": {"agree": 5, "disagree": 0}, "on_each_pair's_order": {"agree": 7, "disagree": 1, "too_close_to_tell": 2}}, "all methods": {"on_each_member's_sign": {"agree": 5, "disagree": 0}, "on_each_pair's_order": {"agree": 1, "disagree": 5, "too_close_to_tell": 4}}, "HSE06-D3(BJ) against r²SCAN+rVV10": {"on_each_member's_sign": {"agree": 5, "disagree": 0}, "on_each_pair's_order": {"agree": 8, "disagree": 1, "too_close_to_tell": 1}, "mean_difference": -0.012, "mean_absolute_difference_as_percent_of_the_mean_size": 2.0, "mean_absolute_difference_in_changes_between_members_as_percent_of_their_mean_size": 42.9}, "rev-vdW-DF2 against r²SCAN+rVV10": {"on_each_member's_sign": {"agree": 5, "disagree": 0}, "on_each_pair's_order": {"agree": 8, "disagree": 0, "too_close_to_tell": 2}, "mean_difference": -0.134, "mean_absolute_difference_as_percent_of_the_mean_size": 7.4, "mean_absolute_difference_in_changes_between_members_as_percent_of_their_mean_size": 17.5}, "ωB97M-V against r²SCAN+rVV10": {"on_each_member's_sign": {"agree": 5, "disagree": 0}, "on_each_pair's_order": {"agree": 9, "disagree": 1}, "mean_difference": 0.03, "mean_absolute_difference_as_percent_of_the_mean_size": 2.5, "mean_absolute_difference_in_changes_between_members_as_percent_of_their_mean_size": 47.6}, "CCSD(T) on a cluster against r²SCAN+rVV10": {"on_each_member's_sign": {"agree": 5, "disagree": 0}, "on_each_pair's_order": {"agree": 8, "disagree": 1, "too_close_to_tell": 1}, "mean_difference": 0.128, "mean_absolute_difference_as_percent_of_the_mean_size": 7.0, "mean_absolute_difference_in_changes_between_members_as_percent_of_their_mean_size": 31.7}, "RPBE against r²SCAN+rVV10": {"on_each_member's_sign": {"agree": 5, "disagree": 0}, "on_each_pair's_order": {"agree": 3, "disagree": 4, "too_close_to_tell": 3}, "mean_difference": -0.122, "mean_absolute_difference_as_percent_of_the_mean_size": 7.6, "mean_absolute_difference_in_changes_between_members_as_percent_of_their_mean_size": 150.8}}}, {"quantity": "the largest rise on the whole way from the reactants to the products, any desorption included, in eV", "methods_and_checks": ["Plane-wave PAW DFT on slabs in the DFT code, with no zero-point terms. A learned potential proposed the structures, r²SCAN+rVV10 converged them, and any other method is a single point on those. This sort of step hasn't been checked against measurements. Where 17 of our saddles' energies from the gas were set against experiments, mostly for small molecules on silicon and metals, r²SCAN+rVV10 was off by 0.38 eV on average (70% of their mean size), and too low in 16. On the same structures the error was 0.30 eV (55%) in rev-vdW-DF2, 0.28 eV (51%) in RPBE. RPBE has no dispersion term, so can put a state that dispersion binds, as it does a large adsorbed molecule, far too high. The methods' agreement is therefore also counted without it. A value “on a cluster” is a hybrid's on the slab, corrected to the named method on a cluster that is cut from it, and so isn't independent of that hybrid's."], "members": [{"member": "(001)-2×1 with rebonded SB steps, at a surface Si atom that is rebonded to a step", "note": "Its own record lists a doubt.", "r²SCAN+rVV10": 1.94, "CCSD(T) on a cluster": 2.05, "HSE06-D3(BJ)": 1.92, "rev-vdW-DF2": 1.77, "RPBE": 2.0, "ωB97M-V": 1.95}, {"member": "(001)-2×1 with unrebonded SB steps, at a surface Si atom at a step's edge", "r²SCAN+rVV10": 1.67, "CCSD(T) on a cluster": 1.81, "HSE06-D3(BJ)": 1.69, "rev-vdW-DF2": 1.54, "RPBE": 2.04, "ωB97M-V": 1.74}, {"member": "(001)-2×1, at a surface Si atom", "r²SCAN+rVV10": 1.87, "CCSD(T) on a cluster": 2.02, "HSE06-D3(BJ)": 1.84, "rev-vdW-DF2": 1.75, "RPBE": 2.01, "ωB97M-V": 1.9}, {"member": "(110), at a surface Si atom", "r²SCAN+rVV10": 1.78, "CCSD(T) on a cluster": 1.94, "HSE06-D3(BJ)": 1.82, "rev-vdW-DF2": 1.66, "RPBE": 1.92, "ωB97M-V": 1.86}, {"member": "(111), at a surface Si atom", "note": "Its own record lists a doubt.", "r²SCAN+rVV10": 1.82, "CCSD(T) on a cluster": 1.9, "HSE06-D3(BJ)": 1.75, "rev-vdW-DF2": 1.69, "RPBE": 2.06, "ωB97M-V": 1.78}], "agreement": {"margin": 0.03, "all methods but CCSD(T) on a cluster and RPBE": {"on_each_member's_sign": {"agree": 5, "disagree": 0}, "on_each_pair's_order": {"agree": 7, "disagree": 1, "too_close_to_tell": 2}}, "all methods": {"on_each_member's_sign": {"agree": 5, "disagree": 0}, "on_each_pair's_order": {"agree": 1, "disagree": 5, "too_close_to_tell": 4}}, "HSE06-D3(BJ) against r²SCAN+rVV10": {"on_each_member's_sign": {"agree": 5, "disagree": 0}, "on_each_pair's_order": {"agree": 8, "disagree": 1, "too_close_to_tell": 1}, "mean_difference": -0.012, "mean_absolute_difference_as_percent_of_the_mean_size": 2.0, "mean_absolute_difference_in_changes_between_members_as_percent_of_their_mean_size": 42.9}, "rev-vdW-DF2 against r²SCAN+rVV10": {"on_each_member's_sign": {"agree": 5, "disagree": 0}, "on_each_pair's_order": {"agree": 8, "disagree": 0, "too_close_to_tell": 2}, "mean_difference": -0.134, "mean_absolute_difference_as_percent_of_the_mean_size": 7.4, "mean_absolute_difference_in_changes_between_members_as_percent_of_their_mean_size": 17.5}, "ωB97M-V against r²SCAN+rVV10": {"on_each_member's_sign": {"agree": 5, "disagree": 0}, "on_each_pair's_order": {"agree": 9, "disagree": 1}, "mean_difference": 0.03, "mean_absolute_difference_as_percent_of_the_mean_size": 2.5, "mean_absolute_difference_in_changes_between_members_as_percent_of_their_mean_size": 47.6}, "CCSD(T) on a cluster against r²SCAN+rVV10": {"on_each_member's_sign": {"agree": 5, "disagree": 0}, "on_each_pair's_order": {"agree": 8, "disagree": 1, "too_close_to_tell": 1}, "mean_difference": 0.128, "mean_absolute_difference_as_percent_of_the_mean_size": 7.0, "mean_absolute_difference_in_changes_between_members_as_percent_of_their_mean_size": 31.7}, "RPBE against r²SCAN+rVV10": {"on_each_member's_sign": {"agree": 5, "disagree": 0}, "on_each_pair's_order": {"agree": 3, "disagree": 4, "too_close_to_tell": 3}, "mean_difference": 0.19, "mean_absolute_difference_as_percent_of_the_mean_size": 10.5, "mean_absolute_difference_in_changes_between_members_as_percent_of_their_mean_size": 114.3}}}, {"quantity": "the saddle's energy from the gas, in eV", "methods_and_checks": ["Plane-wave PAW DFT on slabs in the DFT code, with no zero-point terms. A learned potential proposed the structures, r²SCAN+rVV10 converged them, and any other method is a single point on those. This sort of step hasn't been checked against measurements. Where 17 of our saddles' energies from the gas were set against experiments, mostly for small molecules on silicon and metals, r²SCAN+rVV10 was off by 0.38 eV on average (70% of their mean size), and too low in 16. On the same structures the error was 0.30 eV (55%) in rev-vdW-DF2, 0.28 eV (51%) in RPBE. RPBE has no dispersion term, so can put a state that dispersion binds, as it does a large adsorbed molecule, far too high. The methods' agreement is therefore also counted without it. A value “on a cluster” is a hybrid's on the slab, corrected to the named method on a cluster that is cut from it, and so isn't independent of that hybrid's."], "members": [{"member": "(001)-2×1 with rebonded SB steps, at a surface Si atom that is rebonded to a step", "note": "Its own record lists a doubt.", "r²SCAN+rVV10": 1.49, "CCSD(T) on a cluster": 1.45, "HSE06-D3(BJ)": 1.26, "rev-vdW-DF2": 1.3, "RPBE": 2.0, "ωB97M-V": 1.33}, {"member": "(001)-2×1 with unrebonded SB steps, at a surface Si atom at a step's edge", "r²SCAN+rVV10": 1.32, "CCSD(T) on a cluster": 1.32, "HSE06-D3(BJ)": 1.16, "rev-vdW-DF2": 1.18, "RPBE": 2.04, "ωB97M-V": 1.25}, {"member": "(001)-2×1, at a surface Si atom", "r²SCAN+rVV10": 1.44, "CCSD(T) on a cluster": 1.43, "HSE06-D3(BJ)": 1.18, "rev-vdW-DF2": 1.3, "RPBE": 2.01, "ωB97M-V": 1.29}, {"member": "(110), at a surface Si atom", "r²SCAN+rVV10": 1.47, "CCSD(T) on a cluster": 1.51, "HSE06-D3(BJ)": 1.33, "rev-vdW-DF2": 1.3, "RPBE": 1.92, "ωB97M-V": 1.43}, {"member": "(111), at a surface Si atom", "note": "Its own record lists a doubt.", "r²SCAN+rVV10": 1.55, "CCSD(T) on a cluster": 1.51, "HSE06-D3(BJ)": 1.28, "rev-vdW-DF2": 1.36, "RPBE": 2.06, "ωB97M-V": 1.38}], "agreement": {"margin": 0.03, "all methods but CCSD(T) on a cluster and RPBE": {"on_each_member's_sign": {"agree": 5, "disagree": 0}, "on_each_pair's_order": {"agree": 4, "disagree": 1, "too_close_to_tell": 5}}, "all methods": {"on_each_member's_sign": {"agree": 5, "disagree": 0}, "on_each_pair's_order": {"agree": 1, "disagree": 5, "too_close_to_tell": 4}}, "HSE06-D3(BJ) against r²SCAN+rVV10": {"on_each_member's_sign": {"agree": 5, "disagree": 0}, "on_each_pair's_order": {"agree": 5, "disagree": 1, "too_close_to_tell": 4}, "mean_difference": -0.212, "mean_absolute_difference_as_percent_of_the_mean_size": 14.6, "mean_absolute_difference_in_changes_between_members_as_percent_of_their_mean_size": 70.6}, "rev-vdW-DF2 against r²SCAN+rVV10": {"on_each_member's_sign": {"agree": 5, "disagree": 0}, "on_each_pair's_order": {"agree": 7, "disagree": 0, "too_close_to_tell": 3}, "mean_difference": -0.166, "mean_absolute_difference_as_percent_of_the_mean_size": 11.4, "mean_absolute_difference_in_changes_between_members_as_percent_of_their_mean_size": 29.4}, "ωB97M-V against r²SCAN+rVV10": {"on_each_member's_sign": {"agree": 5, "disagree": 0}, "on_each_pair's_order": {"agree": 7, "disagree": 1, "too_close_to_tell": 2}, "mean_difference": -0.118, "mean_absolute_difference_as_percent_of_the_mean_size": 8.1, "mean_absolute_difference_in_changes_between_members_as_percent_of_their_mean_size": 68.6}, "CCSD(T) on a cluster against r²SCAN+rVV10": {"on_each_member's_sign": {"agree": 5, "disagree": 0}, "on_each_pair's_order": {"agree": 6, "disagree": 0, "too_close_to_tell": 4}, "mean_difference": -0.01, "mean_absolute_difference_as_percent_of_the_mean_size": 1.8, "mean_absolute_difference_in_changes_between_members_as_percent_of_their_mean_size": 39.2}, "RPBE against r²SCAN+rVV10": {"on_each_member's_sign": {"agree": 5, "disagree": 0}, "on_each_pair's_order": {"agree": 3, "disagree": 2, "too_close_to_tell": 5}, "mean_difference": 0.552, "mean_absolute_difference_as_percent_of_the_mean_size": 38.0, "mean_absolute_difference_in_changes_between_members_as_percent_of_their_mean_size": 117.6}}}, {"quantity": "the adsorption energy, in eV", "methods_and_checks": ["Plane-wave PAW DFT on slabs in the DFT code, with no zero-point terms. A learned potential proposed the structures, r²SCAN+rVV10 converged them, and any other method is a single point on those. This sort of step hasn't been checked against measurements. Where 17 of our saddles' energies from the gas were set against experiments, mostly for small molecules on silicon and metals, r²SCAN+rVV10 was off by 0.38 eV on average (70% of their mean size), and too low in 16. On the same structures the error was 0.30 eV (55%) in rev-vdW-DF2, 0.28 eV (51%) in RPBE. RPBE has no dispersion term, so can put a state that dispersion binds, as it does a large adsorbed molecule, far too high. The methods' agreement is therefore also counted without it. A value “on a cluster” is a hybrid's on the slab, corrected to the named method on a cluster that is cut from it, and so isn't independent of that hybrid's."], "members": [{"member": "(001)-2×1 with rebonded SB steps, at a surface Si atom that is rebonded to a step", "note": "Its own record lists a doubt.", "r²SCAN+rVV10": -0.45, "CCSD(T) on a cluster": -0.6, "HSE06-D3(BJ)": -0.66, "rev-vdW-DF2": -0.47, "RPBE": 0.34, "ωB97M-V": -0.62}, {"member": "(001)-2×1 with unrebonded SB steps, at a surface Si atom at a step's edge", "r²SCAN+rVV10": -0.35, "CCSD(T) on a cluster": -0.49, "HSE06-D3(BJ)": -0.53, "rev-vdW-DF2": -0.37, "RPBE": 0.37, "ωB97M-V": -0.49}, {"member": "(001)-2×1, at a surface Si atom", "r²SCAN+rVV10": -0.43, "CCSD(T) on a cluster": -0.58, "HSE06-D3(BJ)": -0.66, "rev-vdW-DF2": -0.45, "RPBE": 0.44, "ωB97M-V": -0.61}, {"member": "(110), at a surface Si atom", "r²SCAN+rVV10": -0.31, "CCSD(T) on a cluster": -0.43, "HSE06-D3(BJ)": -0.49, "rev-vdW-DF2": -0.35, "RPBE": 0.22, "ωB97M-V": -0.42}, {"member": "(111), at a surface Si atom", "note": "Its own record lists a doubt.", "r²SCAN+rVV10": -0.28, "CCSD(T) on a cluster": -0.39, "HSE06-D3(BJ)": -0.48, "rev-vdW-DF2": -0.34, "RPBE": 0.2, "ωB97M-V": -0.39}], "agreement": {"margin": 0.03, "all methods but CCSD(T) on a cluster and RPBE": {"on_each_member's_sign": {"agree": 5, "disagree": 0}, "on_each_pair's_order": {"agree": 6, "disagree": 0, "too_close_to_tell": 4}}, "all methods": {"on_each_member's_sign": {"agree": 0, "disagree": 5}, "on_each_pair's_order": {"agree": 0, "disagree": 7, "too_close_to_tell": 3}}, "HSE06-D3(BJ) against r²SCAN+rVV10": {"on_each_member's_sign": {"agree": 5, "disagree": 0}, "on_each_pair's_order": {"agree": 8, "disagree": 0, "too_close_to_tell": 2}, "mean_difference": -0.2, "mean_absolute_difference_as_percent_of_the_mean_size": 54.9, "mean_absolute_difference_in_changes_between_members_as_percent_of_their_mean_size": 28.3}, "rev-vdW-DF2 against r²SCAN+rVV10": {"on_each_member's_sign": {"agree": 5, "disagree": 0}, "on_each_pair's_order": {"agree": 6, "disagree": 0, "too_close_to_tell": 4}, "mean_difference": -0.032, "mean_absolute_difference_as_percent_of_the_mean_size": 8.8, "mean_absolute_difference_in_changes_between_members_as_percent_of_their_mean_size": 21.7}, "ωB97M-V against r²SCAN+rVV10": {"on_each_member's_sign": {"agree": 5, "disagree": 0}, "on_each_pair's_order": {"agree": 8, "disagree": 0, "too_close_to_tell": 2}, "mean_difference": -0.142, "mean_absolute_difference_as_percent_of_the_mean_size": 39.0, "mean_absolute_difference_in_changes_between_members_as_percent_of_their_mean_size": 43.5}, "CCSD(T) on a cluster against r²SCAN+rVV10": {"on_each_member's_sign": {"agree": 5, "disagree": 0}, "on_each_pair's_order": {"agree": 8, "disagree": 0, "too_close_to_tell": 2}, "mean_difference": -0.134, "mean_absolute_difference_as_percent_of_the_mean_size": 36.8, "mean_absolute_difference_in_changes_between_members_as_percent_of_their_mean_size": 23.9}, "RPBE against r²SCAN+rVV10": {"on_each_member's_sign": {"agree": 0, "disagree": 5}, "on_each_pair's_order": {"agree": 0, "disagree": 7, "too_close_to_tell": 3}, "mean_difference": 0.678, "mean_absolute_difference_as_percent_of_the_mean_size": 186.3, "mean_absolute_difference_in_changes_between_members_as_percent_of_their_mean_size": 226.1}}}, {"quantity": "the reaction energy, in eV", "methods_and_checks": ["Plane-wave PAW DFT on slabs in the DFT code, with no zero-point terms. A learned potential proposed the structures, r²SCAN+rVV10 converged them, and any other method is a single point on those. This sort of step hasn't been checked against measurements. Where 17 of our saddles' energies from the gas were set against experiments, mostly for small molecules on silicon and metals, r²SCAN+rVV10 was off by 0.38 eV on average (70% of their mean size), and too low in 16. On the same structures the error was 0.30 eV (55%) in rev-vdW-DF2, 0.28 eV (51%) in RPBE. RPBE has no dispersion term, so can put a state that dispersion binds, as it does a large adsorbed molecule, far too high. The methods' agreement is therefore also counted without it. A value “on a cluster” is a hybrid's on the slab, corrected to the named method on a cluster that is cut from it, and so isn't independent of that hybrid's."], "members": [{"member": "(001)-2×1 with rebonded SB steps, at a surface Si atom that is rebonded to a step", "note": "Its own record lists a doubt.", "r²SCAN+rVV10": -0.22, "CCSD(T) on a cluster": -0.27, "HSE06-D3(BJ)": -0.31, "rev-vdW-DF2": -0.26, "RPBE": -0.08, "ωB97M-V": -0.26}, {"member": "(001)-2×1 with unrebonded SB steps, at a surface Si atom at a step's edge", "r²SCAN+rVV10": -0.08, "CCSD(T) on a cluster": -0.15, "HSE06-D3(BJ)": -0.19, "rev-vdW-DF2": -0.09, "RPBE": 0.25, "ωB97M-V": -0.15}, {"member": "(001)-2×1, at a surface Si atom", "r²SCAN+rVV10": -0.23, "CCSD(T) on a cluster": -0.27, "HSE06-D3(BJ)": -0.32, "rev-vdW-DF2": -0.26, "RPBE": -0.07, "ωB97M-V": -0.27}, {"member": "(110), at a surface Si atom", "r²SCAN+rVV10": -0.14, "CCSD(T) on a cluster": -0.2, "HSE06-D3(BJ)": -0.24, "rev-vdW-DF2": -0.16, "RPBE": 0.12, "ωB97M-V": -0.19}, {"member": "(111), at a surface Si atom", "note": "Its own record lists a doubt.", "r²SCAN+rVV10": -0.24, "CCSD(T) on a cluster": -0.3, "HSE06-D3(BJ)": -0.35, "rev-vdW-DF2": -0.27, "RPBE": -0.03, "ωB97M-V": -0.3}], "agreement": {"margin": 0.03, "all methods but CCSD(T) on a cluster and RPBE": {"on_each_member's_sign": {"agree": 5, "disagree": 0}, "on_each_pair's_order": {"agree": 7, "disagree": 0, "too_close_to_tell": 3}}, "all methods": {"on_each_member's_sign": {"agree": 2, "disagree": 2, "too_close_to_tell": 1}, "on_each_pair's_order": {"agree": 7, "disagree": 1, "too_close_to_tell": 2}}, "HSE06-D3(BJ) against r²SCAN+rVV10": {"on_each_member's_sign": {"agree": 5, "disagree": 0}, "on_each_pair's_order": {"agree": 7, "disagree": 0, "too_close_to_tell": 3}, "mean_difference": -0.1, "mean_absolute_difference_as_percent_of_the_mean_size": 54.9, "mean_absolute_difference_in_changes_between_members_as_percent_of_their_mean_size": 14.6}, "rev-vdW-DF2 against r²SCAN+rVV10": {"on_each_member's_sign": {"agree": 5, "disagree": 0}, "on_each_pair's_order": {"agree": 7, "disagree": 0, "too_close_to_tell": 3}, "mean_difference": -0.026, "mean_absolute_difference_as_percent_of_the_mean_size": 14.3, "mean_absolute_difference_in_changes_between_members_as_percent_of_their_mean_size": 17.1}, "ωB97M-V against r²SCAN+rVV10": {"on_each_member's_sign": {"agree": 5, "disagree": 0}, "on_each_pair's_order": {"agree": 7, "disagree": 0, "too_close_to_tell": 3}, "mean_difference": -0.052, "mean_absolute_difference_as_percent_of_the_mean_size": 28.6, "mean_absolute_difference_in_changes_between_members_as_percent_of_their_mean_size": 19.5}, "CCSD(T) on a cluster against r²SCAN+rVV10": {"on_each_member's_sign": {"agree": 5, "disagree": 0}, "on_each_pair's_order": {"agree": 7, "disagree": 0, "too_close_to_tell": 3}, "mean_difference": -0.056, "mean_absolute_difference_as_percent_of_the_mean_size": 30.8, "mean_absolute_difference_in_changes_between_members_as_percent_of_their_mean_size": 17.1}, "RPBE against r²SCAN+rVV10": {"on_each_member's_sign": {"agree": 2, "disagree": 2, "too_close_to_tell": 1}, "on_each_pair's_order": {"agree": 7, "disagree": 0, "too_close_to_tell": 3}, "mean_difference": 0.22, "mean_absolute_difference_as_percent_of_the_mean_size": 120.9, "mean_absolute_difference_in_changes_between_members_as_percent_of_their_mean_size": 117.1}}}]}